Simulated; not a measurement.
{"formula": "SnGe3", "space_group": "P-4m2", "property": "lattice thermal conductivity", "of": {"temperature_K": 600}, "method": {"name": "the phonons' Boltzmann equation with three-phonon, four-phonon and isotope scattering but none by electrons, and wave-like tunnelling between branches, on forces from r²SCAN", "program": "The DFT code, phono3py 4.13 and FourPhonon 1.3, with our own scripts for the force constants", "known_error": "In our test of r²SCAN near 300 K on 44 crystals that are bonded in three dimensions, it lay typically 13% above single crystals' measured values and 50% above polycrystals', and one in ten was off by a factor of 2. None of those was a metal or a magnet, or held hydrogen."}, "notes": ["The conductivity is the ordered model's. Scattering by disorder is left out, so the disordered alloy's may be several times lower, above all where it mixes unlike masses.", "The conductivity is a mean over directions, for the perfect lattice as it is at 0 K, whether or not that survives to this temperature.", "The force constants were fitted to the forces in 128 randomly displaced supercells, without the long-range forces of Born charges, which need a gap.", "In r²SCAN the crystal has no gap, or one of under 0.1 eV. Heat that electrons carry, which is most of a good metal's, is left out, and so is their scattering of phonons. In our test, InAs, InSb and black phosphorus, whose calculated gaps are under 0.1 eV, came within 13% of their measured conductivities. Cu, TiC and θ-TaN came within 15% of the lattice's part in published calculations that have that scattering, but W was 4 times as high. Al was about 2 to 3.5 times as high as published even without it. TiN, HfN, TaC and NbC, which were checked for their high values, were 4 to 9 times as high as published lattice parts.", "The strongest bonds set the cubic forces' share, which says little of a loosely held atom.", "The carriers' medians are weighted by the heat that each mode carries, and that of the free path needn't be the product of the other two. These medians follow whichever modes still carry the heat, so more scattering can raise them.", "Branches are counted from the lowest at each wavevector.", "The phonons' mesh has 3,757 wavevectors, and a listed mode's share of the heat is that of all its equivalent wavevectors together. The modes nearest Γ also stand for the longer waves that the mesh misses, so their shares, and those of the lowest frequencies, depend on the mesh. The four-phonon rates are sampled at random, so the lifetime and share of a mode that is scattered mostly that way can be far off.", "The grains' walls are taken to scatter every phonon.", "The heat capacity and the diffusivity too are the vibrations' alone.", "The supercells' electrons are smeared by 0.2 eV, which weakens any anomaly that comes from the Fermi surface.", "Wavevectors q are in the reciprocal axes of the conventional cell.", "The values leave out spin–orbit coupling.", "The remaining notes are on the crystal's structure and ground state.", "r²SCAN puts grey tin, the reference for Sn, about 0.1 eV per atom too far below white tin, the metal (against the real difference in Mehl et al., arXiv:2010.07168). So a metal's formation energy can be about 0.1 eV too high for each Sn atom, as our fit to measured intermetallics also finds, with a wide scatter. That changes its energy above the hull only where elemental Sn is a competing phase."], "caution": "The crystal's structure or ground state is in some doubt; see the notes after the results.", "values": {"conductivity_W_per_m_K": 14, "conductivity_by_axis_W_per_m_K": {"a": 15, "b": 15, "c": 12}, "isotopically_pure_conductivity_W_per_m_K": 15, "conductivity_in_100_nm_grains_W_per_m_K": 6.7, "lattice_thermal_diffusivity_mm2_per_s": 8.8, "isochoric_heat_capacity_MJ_per_m3_K": 1.58, "heat_carriers": {"median_free_path_nm": 100, "median_speed_km_per_s": 2.4, "median_lifetime_ps": 45, "percent_of_heat_capacity_that_carries_half_the_heat": 1.3}, "frequency_below_which_heat_is_carried_cm-1": {"50%": 46, "90%": 110}, "percent_of_heat_by_frequency_cm-1": {"0 to 20": 16, "20 to 40": 27, "40 to 60": 23, "60 to 80": 16, "80 to 100": 6, "100 to 120": 4, "120 to 140": 3, "140 to 160": 2, "over 160": 3}, "percent_of_heat_by_branch": {"1": 31, "2": 25, "3": 23, "4": 6, "5": 11, "6": 1, "7 to 12": 2}, "modes_that_carry_the_most_heat": [{"branch": 1, "at": "q = (1/17, 0, 0)", "equivalent_wavevectors": 4, "frequency_cm-1": 11, "speed_km_per_s": 2.2, "lifetime_ps": 1100, "percent_of_heat": 3.3}, {"branch": 3, "at": "q = (1/17, 0, 0)", "equivalent_wavevectors": 4, "frequency_cm-1": 22, "speed_km_per_s": 4.6, "lifetime_ps": 230, "percent_of_heat": 2.9}, {"branch": 1, "at": "q = (1/17, 0, 1/13)", "equivalent_wavevectors": 8, "frequency_cm-1": 15, "speed_km_per_s": 2.4, "lifetime_ps": 480, "percent_of_heat": 2.7}, {"branch": 3, "at": "q = (1/17, 0, 1/13)", "equivalent_wavevectors": 8, "frequency_cm-1": 31, "speed_km_per_s": 4.8, "lifetime_ps": 100, "percent_of_heat": 2.4}, {"branch": 1, "at": "q = (1/17, 1/17, 1/13)", "equivalent_wavevectors": 8, "frequency_cm-1": 19, "speed_km_per_s": 2.5, "lifetime_ps": 340, "percent_of_heat": 1.9}, {"branch": 2, "at": "q = (1/17, 0, 1/13)", "equivalent_wavevectors": 8, "frequency_cm-1": 16, "speed_km_per_s": 2.4, "lifetime_ps": 320, "percent_of_heat": 1.9}, {"branch": 3, "at": "q = (0, 0, 1/13)", "equivalent_wavevectors": 2, "frequency_cm-1": 19, "speed_km_per_s": 4.4, "lifetime_ps": 360, "percent_of_heat": 1.9}, {"branch": 2, "at": "q = (1/17, 0, 0)", "equivalent_wavevectors": 4, "frequency_cm-1": 14, "speed_km_per_s": 3.0, "lifetime_ps": 300, "percent_of_heat": 1.6}], "heat_capacity_weighted_anharmonic_linewidth_percent_of_frequency": 1.2, "cubic_forces_at_classical_thermal_displacements_percent_of_harmonic": 22, "four_phonon_percent_of_heat_carrying_phonons_scattering": 18, "tunnelling_percent_of_conductivity": 0}, "structure": {"cell": {"a": 4.17, "c": 5.929}, "sites": [["Sn", "1a", 0, 0, 0], ["Ge", "1c", 0.5, 0.5, 0.5], ["Ge", "2g", 0, 0.5, 0.2675]], "relaxed_in": "r²SCAN", "starting_structure": "an ordered model of a disordered alloy, made by putting other elements into a structure from the Materials Project or the Crystallography Open Database and relaxing it with the learned potential PET-OMat"}, "ground_state": {"method": "r²SCAN", "program": "dft", "energy_above_hull_meV_per_atom": 48, "magnetic_order": "none"}, "notes_on_the_results": {"notes": ["The conductivity would be 24% higher without four-phonon scattering, and 3% lower in the relaxation-time approximation.", "Our own correction for the longest sound waves, which phono3py's mesh samples poorly, gives 10% of the conductivity.", "A separate calculation of its harmonic spectrum, by frozen waves, found no imaginary mode at its own wavevectors.", "The remaining notes are on the crystal's structure and ground state.", "The ground state's bands, in r²SCAN, touch or overlap only slightly, and that functional can close a real gap."]}, "run_times": {"this_property": ["Drawing of randomly displaced supercells: 1 s on 4 vCPUs (AMD EPYC).", "r²SCAN single point, 126 runs: from 7 s (16 atoms, 48 k-points) to 41 s (32 atoms, 4×4×4 k-mesh) on 16 vCPUs (AMD EPYC), summing to 37 min.", "r²SCAN single point, 6 runs (16 atoms): from 18 s (3×3×3 k-mesh) to 30 s (45 k-points) on 4 vCPUs (AMD EPYC), summing to 2.6 min.", "phono3py and FourPhonon, phonon Boltzmann transport with three-phonon scattering and randomly sampled four-phonon processes, after a fit of force constants to given forces (4 atoms, 3,757 three-phonon q-points): 3.2 min on 16 vCPUs (AMD EPYC).", "Together these used 11 vCPU-hours."]}}